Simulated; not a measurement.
{"formula": "Ba2Au4Zn3Bi", "space_group": "P-4m2", "property": "orbital make-up of the electronic states", "method": {"name": "r²SCAN, with Löwdin's projections of the states", "program": "our DFT code", "known_error": "In our tests on 61 crystals, our DFT code and VASP agreed within 0.05 eV on a centre and 1 point on a share nine times in ten, but another choice of orbitals often changes a share by 10 to 60% of itself, and typically moves a centre by 0.1 eV, or by 0.3 for an early metal's d and 0.7 for a metal's p."}, "notes": ["Our DFT code projects the states on free atoms' orbitals, made orthogonal by Löwdin's method, and our own script averages over energy, so counts and shares are approximate.", "A shell's centre is the mean energy of the middle 80% of its filled states, over all its element's atoms, and its marks are the means around their 10% and 90% points. Its count includes its share of the bonds, so a formally empty shell has one too.", "In our tests against measurement (in arXiv:1505.05245 and arXiv:2007.11150), r²SCAN put the d states of Zn and Cd 1.6 to 3.2 eV too high.", "Energies are from the Fermi level, and states are counted down to −12 eV, or −17 for Ba 5p, Zn 3d, Bi 6s and Bi 6p. A shell may have gaps between its marks, so its centre is a mean and needn't be a level. Weight in a distant band can pull a mark far out, and the centre too.", "Densities of states are of both spins, and are converged to about 5%, except beside narrow peaks and in dips. Those at the Fermi level are averaged over about 0.1 eV, so beside a steep edge they take in its tail.", "The empty d shell of Ba is projected on for the shares, and not for the counts.", "The d shell of Ba is wide enough to take in part of the neighbours' states, so its weight at the Fermi level can be too high.", "These states are calculated without spin–orbit coupling, which would split Au 5d, Ba 5p and Bi 6p."], "caution": "Some of these results are doubtful; see the notes after them.", "structure": {"cell": {"a": 4.735, "c": 10.769}, "sites": [["Ba", "2g", 0, 0.5, 0.2381], ["Au", "1a", 0, 0, 0], ["Au", "1b", 0.5, 0.5, 0], ["Au", "2g", 0, 0.5, 0.6533], ["Zn", "1c", 0.5, 0.5, 0.5], ["Zn", "2g", 0, 0.5, 0.892], ["Bi", "1d", 0, 0, 0.5]], "relaxed_in": "r²SCAN", "starting_structure": "a calculated one from the Alexandria database"}, "values": {"filled_shells": {"Ba 5p": {"electrons_per_atom": 6.0, "centre_eV": -13.81, "lower_mark_eV": -13.9, "upper_mark_eV": -13.5}, "Au 5d": {"electrons_per_atom": 9.8, "centre_eV": -4.63, "lower_mark_eV": -5.8, "upper_mark_eV": -3.8}, "Zn 3d": {"electrons_per_atom": 10.0, "centre_eV": -7.43, "lower_mark_eV": -7.6, "upper_mark_eV": -6.9}, "Bi 6s": {"electrons_per_atom": 1.9, "centre_eV": -11.09, "lower_mark_eV": -12.1, "upper_mark_eV": -5.0}, "Bi 6p": {"electrons_per_atom": 4.1, "centre_eV": -2.9, "lower_mark_eV": -6.1, "upper_mark_eV": -0.5}}, "states_at_the_fermi_level_per_eV_per_atom": 0.46, "mean_states_per_eV_per_atom_in_ranges_from_the_fermi_level": {"−1.5 to 0 eV": 0.36, "−0.3 to 0 eV": 0.4, "0 to 0.3 eV": 0.34, "0 to 1.5 eV": 0.46}, "shares_at_the_fermi_level_percent": {"Ba 5d": 27, "Bi 6p": 15, "Au 5d": 7, "Bi 6s": 1, "the rest": 50}, "states_at_the_fermi_level_per_eV_per_atom_of_its_element": {"Ba 5d": 0.62, "Au 5d": 0.077, "Zn 3d": 0.005, "Bi 6s": 0.044, "Bi 6p": 0.69}}, "ground_state": {"method": "r²SCAN", "program": "our DFT code", "energy_above_hull_meV_per_atom": 100, "magnetic_order": "none"}, "notes_on_the_results": {"notes": ["Within 1.5 eV of the Fermi level the density of states, per eV and atom and averaged over about 0.1 eV, is highest (0.68) at +0.85 eV. Within 1.5 eV of the Fermi level it is lowest (0.28) at −0.40 eV.", "The rest of the states lies in shells that aren't named, such as most elements' outer s, or in no orbital, as between the atoms. At the Fermi level it is so large that the named shells are a poor description. Most metals' empty p shells aren't projected on, so their neighbours' counts and shares take in part of that weight."]}, "run_times": {"this_property": ["Our DFT code, r²SCAN single point with density of states, 2 runs (10 atoms, 256 k-points, 1,176-point k-mesh for the density of states): 69 to 72 s each on 16 vCPUs (Intel Xeon).", "Of these, the runs added for the analysis of the shells (methods run: r²SCAN) used 18 vCPU-minutes.", "Of these, the runs added for the analysis of the Fermi level (methods run: r²SCAN) used 19 vCPU-minutes.", "A calculation may also rest on runs that weren't added for it."]}}